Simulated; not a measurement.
{"material": "amorphous SiO₂/largely crystalline HfO₂ with an oxide layer of 50% Be and 50% Ho, at 10.9×10¹⁴ cations/cm²", "family": "thinner and thicker dipole layers between amorphous silica and largely crystalline hafnia", "design": {"dopant": "Ho", "codopant": "Be", "share": 50, "cations": 12}, "added_cations_1e14_per_cm2": {"Be": 5.44, "Ho": 5.44}, "method": "Learned potentials made this structure. NEP89 quenched the two films, and PET-MAD relaxed them, and then, with every mass set to 25 u, melted the middle of the stack at 5000 K, held it at 3200 K for 4.5 ps, cooled it to 1400 K in 9 ps and then to 100 K, and relaxed it. r²SCAN in our DFT code at 500 eV (PAW, Γ point, dipole correction) then relaxed it for up to 12 steps, towards 0.12 eV/Å. Atoms tagged 0 stayed where the potentials put them, and those tagged 2 moved as one body. The undoped stacks' and crystalline oxides' values were calculated beforehand in our DFT code, with the same PAW files. A threshold shift is the vacuum step of a blank, which is the same stack with a layer of HfO₂, less this stack's. The learned potential is poor for open 4f shells, so it melted Y in place of Ho, and only the DFT relaxation tells the two apart. There Ho is trivalent, with its 4f electrons held in the core, so their levels are left out of the gap. The blank's layer has as many cations as this one. What HSE06 adds to the blank is taken from a blank with eight. No cell was tested for whether bonds still join the silica to the hafnia.", "check_against_measurements": "At this dose the method failed its check. With La, Al and Y, mean shifts from the blank were 0.37 V off, where predicting no shift gives 0.29, though the three came out in the measured order. From the stack with no layer, which wasn't the check's zero, they were 0.20 V off. The measured values were interpolated or scaled from other doses, and the other elements and quantities are unchecked at this one. No measured shift was compared for Be. No measured shift was compared for Ho.", "limits": "There is no silicon channel, gate metal or fixed charge, and the layer was put at the interface by hand. The potentials have no explicit long-range electrostatics. PET-MAD's energies favour large dipoles more than r²SCAN's do, so it probably exaggerates differences between layers. The slab's free faces can set its gap. The melt's height is fixed by an assumed volume for each oxide, which the added thickness mostly repeats.", "note": "This is one small glass. Its step scatters from glass to glass by 0.6 to 1.2 V, depending on the layer, so only the mean of many is a prediction. A state's shares are as our DFT code divides it among the atoms, and another division would give other shares.", "caution": "Some of these results are doubtful; see the notes after them.", "zero_of_the_shifts": "The blank only adds HfO₂ to HfO₂, which should shift nothing, yet its vacuum step lies 0.41 ± 0.05 V from that of the stack with no layer, for an unknown cause. So the zero of these shifts is unsure by about that much, and those from the blank were mostly more negative than the measured ones. This layer's mean shift is negative from the blank and positive from the stack with no layer, so the calculation doesn't show which way it moves a threshold.", "threshold_shift_of_all_cells_V": {"mean": -0.375, "standard_error": 0.075, "cells": 128, "mean_from_the_stack_with_no_layer": 0.035}, "r2SCAN": {"vacuum_step_hafnia_less_silica_eV": -0.524, "slab_gap_eV": 4.433, "highest_filled_state_shares": {"O": 0.95, "Si": 0.0, "Hf": 0.05, "Ho": 0.0, "Be": 0.0}, "lowest_empty_state_shares": {"O": 0.52, "Si": 0.05, "Hf": 0.35, "Ho": 0.06, "Be": 0.03}, "threshold_shift_V": -1.269, "largest_force_left_eV_per_angstrom": 0.133, "dopants": {"Be": {"effective_coordination_number": 3.12, "oxygen_bond_angstrom": 1.574, "share_of_its_oxygens_on_Si": 0.58, "share_of_its_oxygens_on_Hf": 0.42}, "Ho": {"effective_coordination_number": 5.35, "oxygen_bond_angstrom": 2.259, "share_of_its_oxygens_on_Si": 0.34, "share_of_its_oxygens_on_Hf": 0.62}}, "Si_O_Si_bridges": 41, "oxygens_on_one_Si": 14, "O_O_bonds": 0}, "structure_from_the_learned_potentials": {"cell_angstrom": [10.5, 10.5, 30.0], "elements": "O O O O O O Si Si Si O O O Si O Si Si Si Si O O O O O Si O O O Si O O Si O O O Si O O O Si O O Si O O O O O Si Si O Si O O O O O Si O O Si O Si O Si Si Si O O Si O O O O Hf Hf O Hf Hf O O Hf O O O Hf O O O O O O O Hf O Hf O O O O O Hf Hf O O O Hf Hf Hf O Hf O Hf O O O Hf O Hf O O O O O Hf O O O O O Hf O O Hf O Hf O O O Hf O O Hf Hf O Ho Ho O O O O Be O Ho O Be O O O O Ho Be Ho O O O Be O Be O Ho Be", "tags": "110011000000110100011000011101011011011011000001000010111000010101010111122221121222212121222121212221222112111121121212212111122212111111112212111111111111111111111111111", "positions_angstrom": [[0.239, 3.45, 13.684], [4.242, 8.036, 10.552], [2.245, 6.961, 6.279], [9.739, 0.756, 5.493], [1.738, 0.96, 11.382], [6.708, 10.157, 10.771], [4.377, 3.445, 7.061], [8.325, 4.834, 6.841], [2.793, 5.748, 7.208], [3.972, 4.904, 6.429], [1.731, 2.239, 9.131], [9.006, 8.667, 5.821], [6.659, 1.69, 16.677], [4.77, 3.758, 12.508], [6.05, 4.673, 9.069], [6.57, 10.172, 12.4], [5.438, 9.182, 6.897], [8.047, 7.608, 6.618], [8.058, 1.578, 7.264], [5.604, 6.145, 9.534], [2.445, 9.163, 11.986], [2.16, 9.079, 8.03], [0.265, 2.458, 7.069], [9.608, 6.411, 8.852], [4.755, 3.789, 8.621], [7.068, 4.304, 10.294], [4.481, 4.573, 15.366], [1.105, 9.99, 11.54], [3.973, 8.956, 6.222], [7.245, 6.345, 12.246], [6.451, 1.424, 7.141], [3.468, 5.702, 11.095], [1.777, 4.524, 15.945], [10.213, 9.863, 7.7], [9.655, 2.967, 12.542], [10.362, 2.69, 11.094], [1.187, 9.284, 5.622], [9.187, 5.997, 10.373], [3.423, 4.453, 12.088], [9.506, 5.06, 7.954], [8.667, 4.229, 12.364], [3.05, 5.225, 15.131], [5.422, 9.258, 8.54], [1.712, 4.614, 7.68], [3.032, 2.526, 6.947], [6.487, 8.022, 6.491], [5.645, 2.652, 6.429], [4.127, 6.588, 9.915], [9.346, 2.083, 6.403], [3.34, 6.514, 8.52], [2.411, 8.58, 6.494], [6.914, 4.845, 7.688], [6.275, 1.124, 13.031], [8.411, 7.38, 8.227], [0.507, 9.458, 10.158], [0.115, 9.992, 12.767], [1.404, 2.367, 10.704], [0.404, 7.352, 8.623], [8.251, 6.157, 5.904], [1.647, 2.975, 7.702], [6.047, 0.08, 6.338], [3.924, 9.323, 11.402], [5.942, 1.275, 8.674], [7.977, 5.29, 11.296], [10.173, 9.781, 6.079], [5.614, 10.478, 9.585], [8.738, 3.546, 5.92], [4.234, 0.109, 10.465], [0.667, 8.96, 8.644], [2.306, 3.456, 11.47], [5.016, 9.397, 12.687], [2.592, 4.842, 13.534], [10.157, 3.036, 16.803], [2.039, 4.43, 22.975], [9.036, 4.424, 22.981], [0.288, 0.289, 22.683], [0.293, 7.014, 24.076], [6.986, 7.755, 20.358], [5.592, 9.284, 20.899], [7.29, 5.539, 22.696], [6.45, 5.079, 17.253], [7.29, 0.29, 22.69], [5.542, 5.87, 24.507], [0.272, 3.01, 22.492], [3.789, 1.761, 24.076], [8.927, 9.708, 20.885], [2.038, 0.621, 24.493], [0.499, 4.326, 18.835], [5.536, 3.058, 24.46], [1.985, 9.308, 20.603], [2.048, 8.314, 24.439], [3.806, 8.263, 22.488], [0.284, 1.762, 24.075], [0.458, 6.952, 19.287], [3.797, 7.016, 24.075], [3.073, 9.362, 14.756], [9.043, 8.311, 24.453], [7.791, 8.311, 16.336], [2.043, 5.874, 24.499], [2.031, 3.06, 24.442], [5.543, 9.675, 22.971], [0.02, 8.478, 20.38], [9.039, 0.616, 24.501], [3.792, 0.29, 22.681], [5.547, 8.312, 24.451], [8.345, 0.186, 19.182], [5.874, 8.714, 17.062], [5.542, 4.425, 22.984], [5.548, 8.359, 15.027], [7.347, 3.15, 20.28], [2.654, 2.177, 14.133], [9.757, 8.207, 16.226], [5.534, 0.615, 24.499], [1.929, 1.187, 16.687], [2.112, 4.249, 20.925], [7.287, 1.762, 24.083], [7.115, 9.067, 18.763], [9.038, 9.675, 22.974], [7.398, 6.242, 18.791], [9.046, 5.868, 24.505], [3.797, 3.011, 22.495], [3.958, 9.141, 18.396], [3.794, 5.538, 22.691], [1.584, 3.014, 17.489], [7.527, 5.304, 15.639], [5.617, 4.108, 20.645], [8.084, 3.924, 18.387], [9.03, 3.059, 24.459], [7.285, 3.008, 22.498], [2.041, 9.68, 22.968], [8.92, 7.097, 20.617], [0.289, 5.536, 22.69], [3.913, 8.362, 20.276], [1.638, 1.872, 19.218], [0.464, 3.044, 20.372], [9.116, 4.263, 20.821], [3.156, 4.347, 18.309], [5.88, 3.022, 17.221], [3.799, 4.98, 20.088], [5.247, 6.747, 20.441], [0.287, 8.261, 22.49], [7.295, 7.016, 24.082], [9.304, 5.678, 19.148], [7.296, 8.26, 22.493], [1.835, 6.279, 17.769], [1.455, 0.366, 14.736], [10.237, 9.644, 18.654], [9.904, 9.905, 15.099], [5.362, 6.753, 17.286], [10.008, 6.216, 17.138], [9.318, 9.962, 13.63], [8.089, 1.377, 17.422], [7.348, 7.22, 14.251], [2.867, 6.755, 15.545], [1.773, 3.356, 13.745], [5.81, 0.311, 16.626], [6.922, 1.318, 19.989], [7.004, 2.204, 15.133], [2.932, 6.699, 19.61], [4.847, 2.659, 14.321], [9.018, 2.652, 17.878], [9.708, 4.821, 15.456], [1.41, 8.517, 16.7], [8.893, 1.687, 13.169], [9.569, 7.02, 14.665], [2.507, 8.231, 15.637], [9.423, 2.0, 19.478], [7.518, 1.663, 13.814], [7.807, 9.458, 13.172], [1.936, 10.231, 18.315], [4.486, 9.035, 14.25]]}, "structure_after_r2SCAN": {"cell_angstrom": [10.5, 10.5, 30.0], "elements": "O O O O O O Si Si Si O O O Si O Si Si Si Si O O O O O Si O O O Si O O Si O O O Si O O O Si O O Si O O O O O Si Si O Si O O O O O Si O O Si O Si O Si Si Si O O Si O O O O Hf Hf O Hf Hf O O Hf O O O Hf O O O O O O O Hf O Hf O O O O O Hf Hf O O O Hf Hf Hf O Hf O Hf O O O Hf O Hf O O O O O Hf O O O O O Hf O O Hf O Hf O O O Hf O O Hf Hf O Ho Ho O O O O Be O Ho O Be O O O O Ho Be Ho O O O Be O Be O Ho Be", "tags": "110011000000110100011000011101011011011011000001000010111000010101010111122221121222212121222121212221222112111121121212212111122212111111112212111111111111111111111111111", "positions_angstrom": [[0.221, 3.485, 13.632], [4.188, 8.084, 10.485], [2.245, 6.961, 6.279], [9.739, 0.756, 5.493], [1.778, 1.036, 11.366], [6.732, 10.128, 10.731], [4.377, 3.445, 7.061], [8.325, 4.834, 6.841], [2.793, 5.748, 7.208], [3.972, 4.904, 6.429], [1.731, 2.239, 9.131], [9.006, 8.667, 5.821], [6.542, 1.624, 16.618], [4.63, 3.569, 12.206], [6.05, 4.673, 9.069], [6.594, 10.124, 12.356], [5.438, 9.182, 6.897], [8.047, 7.608, 6.618], [8.058, 1.578, 7.264], [5.611, 6.152, 9.525], [2.442, 9.252, 11.983], [2.16, 9.079, 8.03], [0.265, 2.458, 7.069], [9.608, 6.411, 8.852], [4.755, 3.789, 8.621], [7.085, 4.289, 10.267], [4.579, 4.365, 15.218], [1.112, 10.079, 11.498], [3.973, 8.956, 6.222], [7.22, 6.351, 12.169], [6.451, 1.424, 7.141], [3.497, 5.771, 11.112], [1.85, 4.233, 15.622], [10.213, 9.863, 7.7], [9.624, 2.958, 12.544], [10.262, 2.589, 11.08], [1.187, 9.284, 5.622], [9.201, 5.987, 10.364], [3.326, 4.427, 11.956], [9.506, 5.06, 7.954], [8.654, 4.237, 12.347], [3.175, 5.081, 15.01], [5.422, 9.258, 8.54], [1.712, 4.614, 7.68], [3.032, 2.526, 6.947], [6.487, 8.022, 6.491], [5.645, 2.652, 6.429], [4.135, 6.608, 9.907], [9.346, 2.083, 6.403], [3.34, 6.514, 8.52], [2.411, 8.58, 6.494], [6.914, 4.845, 7.688], [6.272, 1.077, 12.963], [8.411, 7.38, 8.227], [0.524, 9.503, 10.134], [0.081, 10.084, 12.685], [1.324, 2.409, 10.679], [0.404, 7.352, 8.623], [8.251, 6.157, 5.904], [1.647, 2.975, 7.702], [6.047, 0.08, 6.338], [3.915, 9.352, 11.367], [5.942, 1.275, 8.674], [7.979, 5.283, 11.269], [10.173, 9.781, 6.079], [5.624, 10.48, 9.578], [8.738, 3.546, 5.92], [4.25, 0.148, 10.455], [0.667, 8.96, 8.644], [2.103, 3.664, 11.255], [5.03, 9.37, 12.626], [2.668, 4.806, 13.444], [10.194, 2.874, 16.546], [2.013, 4.283, 22.711], [9.01, 4.277, 22.717], [0.261, 0.141, 22.419], [0.266, 6.866, 23.812], [6.952, 7.588, 20.145], [5.559, 9.127, 20.641], [7.264, 5.392, 22.432], [6.447, 4.966, 17.084], [7.264, 0.143, 22.426], [5.515, 5.723, 24.243], [0.245, 2.863, 22.228], [3.762, 1.613, 23.812], [8.941, 9.607, 20.619], [2.011, 0.473, 24.229], [0.503, 4.16, 18.588], [5.51, 2.911, 24.197], [1.954, 9.157, 20.332], [2.021, 8.166, 24.175], [3.78, 8.115, 22.224], [0.257, 1.615, 23.811], [0.49, 6.731, 19.174], [3.771, 6.868, 23.812], [3.091, 9.181, 14.658], [9.017, 8.164, 24.189], [7.816, 8.273, 16.203], [2.017, 5.726, 24.235], [2.005, 2.913, 24.178], [5.516, 9.528, 22.708], [-0.01, 8.317, 20.13], [9.013, 0.468, 24.237], [3.766, 0.143, 22.417], [5.521, 8.165, 24.187], [8.321, 0.046, 18.928], [5.845, 8.628, 16.919], [5.516, 4.277, 22.72], [5.586, 8.268, 14.886], [7.294, 3.005, 19.954], [2.58, 2.087, 14.047], [9.779, 8.149, 16.169], [5.508, 0.468, 24.235], [1.947, 0.983, 16.515], [2.081, 4.094, 20.662], [7.26, 1.614, 23.819], [7.098, 8.91, 18.572], [9.012, 9.527, 22.71], [7.369, 6.048, 18.634], [9.019, 5.721, 24.241], [3.77, 2.864, 22.231], [3.954, 8.991, 18.17], [3.768, 5.39, 22.427], [1.578, 2.813, 17.283], [7.521, 5.252, 15.468], [5.597, 3.96, 20.397], [8.178, 3.82, 18.077], [9.004, 2.911, 24.195], [7.258, 2.861, 22.234], [2.014, 9.532, 22.704], [8.9, 6.978, 20.379], [0.262, 5.389, 22.426], [3.887, 8.19, 20.049], [1.601, 1.678, 19.01], [0.439, 2.883, 20.128], [9.084, 4.094, 20.558], [3.118, 4.197, 18.054], [5.896, 2.916, 17.392], [3.781, 4.803, 19.847], [5.222, 6.584, 20.226], [0.26, 8.114, 22.226], [7.268, 6.868, 23.819], [9.308, 5.517, 18.953], [7.27, 8.113, 22.229], [1.782, 6.076, 17.615], [1.511, 0.203, 14.587], [10.174, 9.38, 18.316], [9.97, 9.812, 15.017], [5.401, 6.644, 17.104], [10.027, 6.101, 16.986], [9.327, 9.92, 13.591], [8.049, 1.26, 17.171], [7.399, 7.163, 14.182], [2.938, 6.562, 15.534], [1.697, 3.377, 14.088], [5.71, 0.239, 16.551], [6.907, 1.158, 19.75], [6.765, 2.218, 15.082], [2.945, 6.528, 19.352], [4.735, 2.513, 14.005], [9.042, 2.502, 17.608], [9.633, 4.775, 15.304], [1.446, 8.329, 16.584], [8.824, 1.737, 13.231], [9.58, 6.941, 14.567], [2.557, 8.05, 15.558], [9.414, 1.839, 19.193], [7.439, 1.675, 13.827], [7.83, 9.426, 13.132], [1.948, 10.042, 18.117], [4.506, 8.934, 14.148]]}, "notes_on_the_results": {"known_limit": "Where our DFT code holds a lanthanide's 4f shell in the core, it uses pslibrary's PAW files with an added f projector. That projector was set by agreement with VASP, so a repeat in VASP isn't wholly independent. "}, "run_times": ["melt and quench of 2 cells with the learned potential PET-MAD, 64 runs (171 atoms): 2,297 to 5,352 s each on 4 vCPUs (AMD EPYC, Intel Xeon).", "r²SCAN relaxation in our DFT code, 128 runs (171 atoms): 134 to 730 s each on 16 vCPUs (AMD EPYC, Intel Xeon).", "HSE06 single point in our DFT code, 4 runs (171 atoms): 404 to 484 s each on 16 vCPUs (AMD EPYC)."]}